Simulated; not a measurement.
{"formula": "TaCo4Al3", "space_group": "I4/mmm", "property": "relaxed structure and formation energy", "method": {"name": "r²SCAN", "program": "dft", "known_error": "On magnetic metals in our tests, it missed measured formation enthalpies by 0.08 eV per atom and volumes by 2% on average. Its competing phases and elements may have used one too. Put on one zero, their energies agreed within 0.13 meV per atom in nine of ten, but about one magnetic run in fifty ended in another state."}, "notes": ["A learned potential took the relaxation's first steps, and DFT finished it. No distortion of lower symmetry was looked for, except any that an order of spins or orbitals brings, so the crystal may be unstable against one.", "The values with spin–orbit coupling rest on a further run, with no atom moved and the spins started along c. All the others leave it out.", "The hull is built from a list of measured and predicted phases of these elements, in the same method. Most of those were relaxed by a learned potential and then loosely by DFT, which in a few left the potential's cell as it was.", "In our tests the cohesive energies of 22 transition metals missed by 0.4 eV per atom on average, and a compound carries its elements' errors in proportion.", "The states at the Fermi level are averaged over about 0.1 eV.", "A label such as Al1 counts that element's sites, in the structure's order.", "The formation energy is relative to bcc Ta, ferromagnetic fcc Co (lower in r²SCAN than its usual form) and fcc Al.", "Our list of phases has no other structure of this formula, so none was compared.", "r²SCAN puts the magnetic metals Cr, Fe and Co too low in energy beside many of their compounds, so one that has been made can seem unstable, most of all where that element is among its competing phases. In our tests, the formation energies of CoSb, Co₂P, Zr₂Co, HfCo₂, FeGe, FeSi and Cr₃Si lay about 0.1 to 0.2 eV per atom above measured ones, but those of Pt's alloys with Cr or Fe (CrPt₃, FePt, FePt₃ and Fe₃Pt) lay about as far below.", "r²SCAN can give a metal moments that are too large, or that the real one lacks, and can choose the wrong order."], "values": {"formation_energy_eV_per_atom": -0.493, "energy_above_hull_meV_per_atom": 26, "cohesive_energy_eV_per_atom": 5.2, "band_gap_eV": 0.0, "states_at_fermi_level_per_eV_per_atom": 0.25, "unenhanced_sommerfeld_coefficient_mJ_per_K2_per_mol_of_atoms": 0.58, "density_g_per_cm3": 8.47, "volume_Å3_per_atom": 12.2, "magnetic_order": "ferromagnetic", "kind_of_order_is_decided_in_this_method": true, "net_moment_μB_per_formula_unit": 2.25, "formation_energy_with_spin_orbit_eV_per_atom": -0.495, "band_gap_with_spin_orbit_eV": 0.0, "states_at_fermi_level_with_spin_orbit_per_eV_per_atom": 0.25, "dimensions_of_bonding": 3, "is_polar": false, "nearest_neighbours_Å": {"Co–Al": 2.48, "Ta–Co": 2.52}, "neighbours": {"Ta": "8 Co at 2.52 Å and 6 Al (4 at 2.90 and 2 at 2.93 Å)", "Co": "6 Al (2 at 2.48 and 4 at 2.52 Å), 2 Ta at 2.52 Å and 6 Co (1 at 2.86, 4 at 2.90 and 1 at 2.94 Å)", "Al1": "8 Co at 2.52 Å, 2 Al at 2.87 Å and 4 Ta at 2.90 Å", "Al2": "8 Co (4 at 2.48 and 4 at 2.52 Å), 5 Al (1 at 2.87 and 4 at 2.90 Å) and 1 Ta at 2.93 Å"}, "lowest_mixture_of_other_formulas": [{"formula": "CoAl", "space_group": "Pm-3m", "share_of_atoms": 0.5, "formation_energy_eV_per_atom": -0.537, "structure_is_from": "the Materials Project"}, {"formula": "Co2TaAl", "space_group": "Fm-3m", "share_of_atoms": 0.5, "formation_energy_eV_per_atom": -0.5, "structure_is_from": "the Materials Project"}], "energy_above_that_mixture_meV_per_atom": 26}, "structure": {"cell": {"a": 4.1, "c": 11.61}, "sites": [["Ta", "2a", 0, 0, 0], ["Co", "8g", 0, 0.5, 0.1268], ["Al", "2b", 0, 0, 0.5], ["Al", "4e", 0, 0, 0.2524]], "relaxed_in": "r²SCAN", "before_relaxation": {"source": "a calculated one from the Alexandria database", "space_group": "I4/mmm", "cell": {"a": 4.128, "c": 11.689}, "sites": [["Ta", "2a", 0, 0, 0], ["Co", "8g", 0, 0.5, 0.1271], ["Al", "2b", 0, 0, 0.5], ["Al", "4e", 0, 0, 0.2523]]}}, "notes_on_the_results": {"notes": ["The relaxed crystal is itself among the listed phases, one from Alexandria.", "Its electrons could fill whole bands, but these overlap the next by at least 1.23 eV."]}, "run_times": {"relaxation_and_ground_state": ["The learned potential PET-OMat, first guess at the structure, which DFT may not use (8 atoms): 7 s on 4 vCPUs (Intel Xeon).", "r²SCAN single point, 9 runs: from 5 s (8 atoms, 512 k-points, light settings) to 78 s (16 atoms, 432 k-points, spin-polarised) on 4 vCPUs, summing to 3.0 min.", "r²SCAN single point, 3 runs (16 atoms, spin-polarised): from 9 s (256 k-points, light settings) to 19 s (432 k-points) on 16 vCPUs, summing to 38 s.", "r²SCAN relaxation, 2 runs (spin-polarised): 13 s (8 atoms, 400 k-points, 5 steps) and 52 s (16 atoms, 432 k-points, 6 steps) on 4 vCPUs (AMD EPYC).", "r²SCAN relaxation, 4 runs (spin-polarised): from 9 s (8 atoms, 400 k-points, 6 steps) to 21 s (16 atoms, 196 k-points, 6 steps) on 16 vCPUs, summing to 65 s.", "r²SCAN single point, 5 runs (spin-polarised, light settings): from 25 s (16 atoms, 256 k-points) to 2.3 min (8 atoms, 512 k-points) on 4 vCPUs (AMD EPYC), summing to 5.3 min.", "r²SCAN single point, 2 runs (16 atoms, 256 k-points, spin-polarised, light settings): 7 to 8 s each on 16 vCPUs (AMD EPYC).", "r²SCAN single point with band energies (8 atoms, 864 k-points, bands at 187 k-points, spin-polarised): 28 s on 4 vCPUs (Intel Xeon 6975P-C).", "r²SCAN single point with density of states (8 atoms, 243 k-points, 1,944-point k-mesh for the density of states, spin-polarised): 17 s on 4 vCPUs (Intel Xeon 6975P-C).", "r²SCAN+SOC single point with density of states (8 atoms, 243 k-points, 1,944-point k-mesh for the density of states): 7 s on one H100 GPU.", "Together these used 73 vCPU-minutes and 7 s of an H100."]}}